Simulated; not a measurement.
{"formula": "YTaO4", "space_group": "C2/c", "property": "pair of antisites", "of": {"defect": "Ta and Y on each other's sites", "charge": 0}, "method": {"name": "r²SCAN supercell, relaxed in a fixed cell", "program": "dft", "known_error": "It wasn't checked against measurement; in seven tests a larger cell changed it by up to 0.34 eV, and may change it by more where the two atoms aren't neighbours or leave their sites."}, "notes": ["Two nearby atoms of unlike elements, from among Ta and Y, were exchanged in a supercell of 72 atoms that repeats every 10.1 Å, and all atoms were relaxed in the fixed cell.", "Only the neutral defect was calculated, though in a crystal with a gap a charged one may cost less.", "The values leave out spin–orbit coupling.", "The remaining notes are on the crystal's structure and ground state.", "In a wide-gap oxide of Ti, V, Nb, Ta, Mo or W, the gap in r²SCAN is typically 0 to 15% below the measured edge of absorption, by our tests."], "values": {"energy_to_exchange_two_nearby_atoms_eV": 2.54}, "structure": {"cell": {"a": 6.99, "b": 10.966, "c": 5.06, "beta": 130.65}, "sites": [["Y", "4e", 0, 0.1314, 0.25], ["Ta", "4e", 0, 0.6018, 0.25], ["O", "8f", 0.1575, 0.2903, 0.6607], ["O", "8f", 0.2426, 0.4686, 0.2118]], "relaxed_in": "r²SCAN", "starting_structure": "a calculated one from the Materials Project"}, "ground_state": {"method": "r²SCAN", "program": "dft", "energy_above_hull_meV_per_atom": 0, "magnetic_order": "none"}, "notes_on_the_results": {"notes": ["The cheapest pair is Ta–Y (3.51 Å), whose exchange takes 2.54 eV.", "The mean distance to the atoms that were nearest to each site goes from 1.90 to 2.17 Å with Y on Ta's site (4 O) and from 2.36 to 2.17 Å with Ta on Y's site (8 O, which end at 1.87 to 2.34 Å). The distances that shorten by 0.4 Å or more, to under 3.6 Å, are 1 O–Ta from 2.29 to 1.87 Å, 1 O–O from 3.33 to 2.82 Å and 2 O–O from 3.76 to 3.28 Å.", "The crystal's gap in r²SCAN is 4.65 eV, and the swap leaves 2.0 empty states in it, about 4.1 eV above the valence band. Further empty levels lie down to about 0.1 eV under the conduction band, and its filled levels lie up to about 0.2 eV above the valence band.", "A learned potential (PET-OMat) gave DFT its first guesses, and found no other low minimum by pushing the atoms around this pair, leaving aside any in which it goes back. Also relaxed: Ta–Y (3.86 Å), 0.36 eV higher; Ta–Y (3.69 Å), 0.61 eV higher."]}, "run_times": {"this_property": ["The learned potential PET-OMat, relaxations of a supercell with an antisite pair (72 atoms, 3 defect positions): 81 s on 16 vCPUs (AMD EPYC).", "r²SCAN relaxation in a fixed cell, 4 runs (72 atoms, 9 k-points): from 31 s (6 steps) to 50 s (5 steps) on 16 vCPUs (AMD EPYC), summing to 2.7 min.", "r²SCAN single point, 7 runs (72 atoms): from 43 s to 62 s (both of those: 9 k-points, spin-polarised) on 16 vCPUs (AMD EPYC), summing to 5.8 min.", "r²SCAN single point, 2 runs (12 atoms): 10 s (54 k-points) and 27 s (144 k-points) on 4 vCPUs (AMD EPYC).", "Together these used 2.7 vCPU-hours.", "Its runs, timed or not, include those on the perfect crystal."]}}